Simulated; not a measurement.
{"molecule": "WFCl", "what": "How chlorofluorotungsten ionises, takes up an electron and breaks into ions, in the gas", "formula": "ClFW", "about": "Each species is calculated as one molecule in vacuum, in its lowest form found. Molecules are chosen to fill series, and some have never been made.", "series": ["The ions of MFCl, in the gas", "The ions of WClX, in the gas", "The ions of WFX, in the gas", "The ions of WFₙCl, in the gas", "The ions of WF₂₋ₙClₙ, in the gas", "The ions of WFClₙ, in the gas", "Ions by the loss of F from MFCl, in the gas", "Ions by the loss of X from WClX, in the gas", "Ions by the loss of F from WFX, in the gas", "Ions by the loss of F from WFₙCl, in the gas", "Ions by the loss of F from WFClₙ, in the gas", "Ions by the loss of Cl from MFCl, in the gas", "Ions by the loss of Cl from WClX, in the gas", "Ions by the loss of X from WFX, in the gas", "Ions by the loss of Cl from WFₙCl, in the gas", "Ions by the loss of Cl from WFClₙ, in the gas"], "method": {"program": "PySCF 2.15.1, with density fitting. Our own code converges most of its orbitals, by direct minimisation, moves the atoms, and does some of its sums in a faster order.", "structures": "Relaxed in ωB97X-D3(BJ) and def2-TZVP (def2-SVP on C and H past 12 atoms), with core potentials beyond Kr, and with diffuse s and p functions for an anion. Differences of its forces gave the harmonic vibrations. Hirshfeld's charges and spins rest on spherical, spin-restricted Hartree–Fock atoms in their ground configurations, with fractional fillings.", "search": "A neutral's shapes, conformers and spins were searched with the learned potential OrbMol-v2, and then with DFT. Each ion was relaxed in its likely spins, first in def2-SVP, from the neutral's structure, from forms that the potential proposed and, with up to 8 atoms, from stretched and bent ones. It's the lowest form that any start reached, even if its bonds changed. Other isomers weren't searched for, and may lie lower.", "energies": "Differences of single points on those structures, with all electrons and scalar relativity (X2C), in x2c-TZVPPall with diffuse s, p and d functions (on H, x2c-TZVPall with a diffuse s). Each electronic state is the lowest found in ωB97X-D3(BJ), and the other methods start from it. Open shells are unrestricted, and so is a singlet where that was found to lower it. The main method is ωB97M-V, whose VV10 term is added after convergence, and B2GP-PLYP is a double hybrid. Each species has the spin that is lowest in ωB97M-V, unless all three other functionals put another lower. PBE0, and r²SCAN more so, tend to spread a hole or an extra electron too widely, which makes such ions too stable. An anion counts only if it holds its electron, in ωB97M-V and at its own structure, since the energy of one that doesn't depends on the basis.", "CCSD(T)": "On BHandHLYP's determinant of the same state, in x2c-QZVPPall with diffuse s to f functions (on H, x2c-TZVPPall with diffuse s and p). The empty orbitals are cut to the natural ones with fillings over about 10⁻⁴, and MP2 adds the rest. The valence is correlated, with the outer core of groups 1 to 12 and the filled d shell of groups 13 and 14. It isn't extrapolated to a complete basis.", "shared_terms": "Every method's value includes the same spin–orbit shift, from two-component X2C with Boettger's screening, in a split-valence basis, with 30% exact and 70% non-collinear Slater exchange, whose spin part is scaled where a transition metal's spin would otherwise change. In tests that scaling itself lowered a state by up to 0.14 eV (2% of an ionisation energy), and which states had it isn't recorded. The shift can also miss much of a degenerate level's lowering, which matters most in small radicals of heavy metals. Adiabatic values and thresholds are for 0 K, with the same unscaled zero-point energies. Vertical ones have none. An affinity is positive where the anion lies below the neutral.", "neutrals_whose_search_was_refined_in_PBE0-D3(BJ)_in_dft": ["WCl", "WF"]}, "checks_against_measurements": ["On 24 measured vertical ionisation energies of transition metals' compounds (d⁰ and d¹⁰ halides and oxides, metallocenes and two carbonyls), ωB97M-V is off by a mean of 0.22 eV (2.3%), which passes the limit of 5% that was set beforehand, as do its trends. It had no case like this one, so this counts as unchecked.", "On 23 measured adiabatic ionisation energies of transition metals' compounds (small oxides, carbonyls, Cp compounds and three monofluorides), ωB97M-V is off by a mean of 0.22 eV (2.9%), which passes the limit of 5% that was set beforehand, as do its trends. It had no case like this one, so this counts as unchecked.", "On 36 measured adiabatic electron affinities of transition metals' compounds (mostly oxides and carbonyls, with only two halides), ωB97M-V is off by a mean of 0.20 eV (9.8%), which passes the limit of 12% that was set beforehand, as do its trends. It had no case like this one, so this counts as unchecked.", "On 14 measured vertical detachment energies (two thirds of them of metal halides' closed-shell anions), ωB97M-V is off by a mean of 0.13 eV (2.7%), but that is too few to judge. It gave no value for 1 more. Its mean signed error is -2.0%, and its largest is 0.22 eV. Its differences between related molecules are 17% off, and 5 of the 5 that are clearly not zero have the right sign. The other methods' mean errors are PBE0-D3(BJ) 11.1% on 14, r²SCAN-D4 15.0% on 14, B2GP-PLYP-D3(BJ) 5.4% on 14, CCSD(T) 1.2% on 14.", "On 16 measured thresholds of dissociative ionisation (of halomethanes, three hydrides and three carbonyls), ωB97M-V is off by a mean of 0.25 eV (2.1%), which passes the limit of 3% that was set beforehand, as do its trends. It had no case like this one, so this counts as unchecked.", "Vertical affinities and the other thresholds have no check of their own."], "check_of_the_search": "120 of these molecules, of up to 25 atoms, were drawn at random and calculated again from other starts, with twice the search. Of 63 main-group ones, 59 kept their ionisation energies and adiabatic affinity within 0.05 eV (about 0.5% of an ionisation energy), and in 1 a value changed by over 0.2 eV or only one search found the ion. Of 57 with a transition metal, 54 kept their ionisation energies and adiabatic affinity within 0.05 eV (about 0.5% of an ionisation energy), and in none a value changed by over 0.2 eV or only one search found the ion.", "check_in_a_second_code": "Psi4 1.11 repeated ωB97M-V's single points for 56 small molecules drawn at random, from its own first guess and with no search for the electronic state. Of 99 adiabatic ionisation energies and affinities, 88 agree within 0.02 eV (about 0.2% of an ionisation energy, or 1% of an affinity), and 9 differ by over 0.1 eV. In 8 of those Psi4's total energies are the higher, as they would be if it stopped in a higher state. The median difference is 0.3 meV. ", "doubts": ["Some of these results are doubtful; see the notes after them."], "ionisation": {"vertical_ionisation_energy": {"eV": {"ωB97M-V": 8.61, "PBE0-D3(BJ)": 8.18, "r²SCAN-D4": 7.92, "B2GP-PLYP-D3(BJ)": 8.38, "CCSD(T)": 8.34}, "agreement": "They agree on its sign, and span 0.69 eV (8% of ωB97M-V's).", "of_which_eV": {"spin–orbit": 0.3}}, "adiabatic_ionisation_energy": {"eV": {"ωB97M-V": 8.48, "PBE0-D3(BJ)": 8.06, "r²SCAN-D4": 7.82, "B2GP-PLYP-D3(BJ)": 8.29, "CCSD(T)": 8.27}, "agreement": "They agree on its sign, and span 0.66 eV (8% of ωB97M-V's).", "of_which_eV": {"zero-point": 0.01, "spin–orbit": 0.29}}, "the_ion's_relaxation_from_the_neutral's_structure_in_ωB97M-V_eV": -0.12, "the_orbital_that_is_emptied_in_ωB97M-V": {"percent_on": {"W 6s": 60, "W 5d": 38}, "rms_radius_Å": 1.6, "without_that_electron_it_is_a": "quartet"}}, "attachment": {"vertical_electron_affinity": {"eV": {"ωB97M-V": 1.14, "PBE0-D3(BJ)": 1.29, "r²SCAN-D4": 1.29, "B2GP-PLYP-D3(BJ)": 1.16, "CCSD(T)": 1.24}, "agreement": "They agree on its sign, and span 0.15 eV (13% of ωB97M-V's).", "of_which_eV": {"spin–orbit": -0.26}}, "adiabatic_electron_affinity": {"eV": {"ωB97M-V": 1.54, "PBE0-D3(BJ)": 1.63, "r²SCAN-D4": 1.65, "B2GP-PLYP-D3(BJ)": 1.54, "CCSD(T)": 1.65}, "agreement": "They agree on its sign, and span 0.11 eV (7% of ωB97M-V's).", "of_which_eV": {"zero-point": 0.01, "spin–orbit": -0.1}}, "anion's_vertical_detachment_energy": {"eV": {"ωB97M-V": 2.08, "PBE0-D3(BJ)": 1.74, "r²SCAN-D4": 1.62, "B2GP-PLYP-D3(BJ)": 1.96, "CCSD(T)": 1.97}, "agreement": "They agree on its sign, and span 0.46 eV (22% of ωB97M-V's).", "of_which_eV": {"spin–orbit": 0.14}}, "the_ion's_relaxation_from_the_neutral's_structure_in_ωB97M-V_eV": -0.24, "the_extra_electron's_orbital_in_the_relaxed_anion_in_ωB97M-V": {"percent_on": {"W 6s": 66, "W 5d": 31}, "rms_radius_Å": 2.0, "without_that_electron_it_is_a": "quintet"}}, "breaking": {"a_threshold_is": "The least energy that an electron has to bring, for two parts at rest in their lowest forms. An ion can appear later than that, since no barrier or rate of breaking is calculated, and attachment happens only at the molecule's resonances, which aren't calculated either. A negative threshold means that the step gives out energy. To break a bond into neutrals or an ion pair, an electron usually has to excite the molecule first, which can take several eV more than the energy given. Only the breaks that are listed were calculated, and another, such as one within a ligand or the loss of H2 or HX, may need less.", "breaks": [{"parts": [{"species": "WCl", "name": "tungsten monochloride", "spins": {"WCl": "sextet", "WCl⁺": "quintet", "WCl⁻": "quintet"}, "in_ωB97M-V_eV": {"adiabatic ionisation energy": 7.91, "adiabatic electron affinity": 1.68}}, {"species": "F", "name": "fluorine atom", "spins": {"F": "doublet", "F⁺": "triplet", "F⁻": "singlet"}, "in_ωB97M-V_eV": {"adiabatic ionisation energy": 17.43, "adiabatic electron affinity": 3.34}}], "thresholds": [{"bond dissociation energy at 0 K": "WFCl → WCl + F", "eV": {"ωB97M-V": 6.24, "PBE0-D3(BJ)": 5.64, "r²SCAN-D4": 5.66, "B2GP-PLYP-D3(BJ)": 6.15, "CCSD(T)": 6.02}, "agreement": "They agree on its sign, and span 0.60 eV (10% of ωB97M-V's).", "of_which_eV": {"zero-point": -0.05, "spin–orbit": 0.35}}, {"dissociative ionisation": "e⁻ + WFCl → WCl⁺ + F + 2 e⁻", "eV": {"ωB97M-V": 14.15, "PBE0-D3(BJ)": 13.62, "r²SCAN-D4": 13.64, "B2GP-PLYP-D3(BJ)": 14.0, "CCSD(T)": 13.93}, "agreement": "They agree on its sign, and span 0.53 eV (4% of ωB97M-V's).", "of_which_eV": {"zero-point": -0.05, "spin–orbit": 0.24}, "dissociation_energy_of_WFCl⁺_into_these_in_ωB97M-V_eV": 5.66}, {"dissociative ionisation": "e⁻ + WFCl → WCl + F⁺ + 2 e⁻", "eV": {"ωB97M-V": 23.67, "PBE0-D3(BJ)": 23.07, "r²SCAN-D4": 23.18, "B2GP-PLYP-D3(BJ)": 23.52, "CCSD(T)": 23.34}, "agreement": "They agree on its sign, and span 0.60 eV (3% of ωB97M-V's).", "of_which_eV": {"zero-point": -0.05, "spin–orbit": 0.35}, "dissociation_energy_of_WFCl⁺_into_these_in_ωB97M-V_eV": 15.19}, {"dissociative attachment": "e⁻ + WFCl → WCl⁻ + F", "eV": {"ωB97M-V": 4.55, "PBE0-D3(BJ)": 4.29, "r²SCAN-D4": 4.38, "B2GP-PLYP-D3(BJ)": 4.6, "CCSD(T)": 4.35}, "agreement": "They agree on its sign, and span 0.31 eV (7% of ωB97M-V's).", "of_which_eV": {"zero-point": -0.06, "spin–orbit": 0.1}, "dissociation_energy_of_WFCl⁻_into_these_in_ωB97M-V_eV": 6.1}, {"dissociative attachment": "e⁻ + WFCl → WCl + F⁻", "eV": {"ωB97M-V": 2.9, "PBE0-D3(BJ)": 2.42, "r²SCAN-D4": 2.37, "B2GP-PLYP-D3(BJ)": 2.8, "CCSD(T)": 2.68}, "agreement": "They agree on its sign, and span 0.53 eV (18% of ωB97M-V's).", "of_which_eV": {"zero-point": -0.05, "spin–orbit": 0.35}, "dissociation_energy_of_WFCl⁻_into_these_in_ωB97M-V_eV": 4.44}, {"ion pair": "e⁻ + WFCl → WCl⁺ + F⁻ + e⁻", "eV": {"ωB97M-V": 10.81, "PBE0-D3(BJ)": 10.4, "r²SCAN-D4": 10.36, "B2GP-PLYP-D3(BJ)": 10.64, "CCSD(T)": 10.59}, "agreement": "They agree on its sign, and span 0.45 eV (4% of ωB97M-V's).", "of_which_eV": {"zero-point": -0.05, "spin–orbit": 0.24}}]}, {"parts": [{"species": "WF", "name": "tungsten monofluoride", "spins": {"WF": "sextet", "WF⁺": "quintet", "WF⁻": "quintet"}, "in_ωB97M-V_eV": {"adiabatic ionisation energy": 7.97, "adiabatic electron affinity": 1.36}}, {"species": "Cl", "name": "chlorine atom", "spins": {"Cl": "doublet", "Cl⁺": "triplet", "Cl⁻": "singlet"}, "in_ωB97M-V_eV": {"adiabatic ionisation energy": 12.99, "adiabatic electron affinity": 3.59}}], "thresholds": [{"bond dissociation energy at 0 K": "WFCl → WF + Cl", "eV": {"ωB97M-V": 5.07, "PBE0-D3(BJ)": 4.57, "r²SCAN-D4": 4.48, "B2GP-PLYP-D3(BJ)": 5.0, "CCSD(T)": 4.82}, "agreement": "They agree on its sign, and span 0.59 eV (12% of ωB97M-V's).", "of_which_eV": {"zero-point": -0.04, "spin–orbit": 0.3}}, {"dissociative ionisation": "e⁻ + WFCl → WF⁺ + Cl + 2 e⁻", "eV": {"ωB97M-V": 13.03, "PBE0-D3(BJ)": 12.66, "r²SCAN-D4": 12.57, "B2GP-PLYP-D3(BJ)": 12.93, "CCSD(T)": 12.82}, "agreement": "They agree on its sign, and span 0.46 eV (4% of ωB97M-V's).", "of_which_eV": {"zero-point": -0.03, "spin–orbit": 0.17}, "dissociation_energy_of_WFCl⁺_into_these_in_ωB97M-V_eV": 4.55}, {"dissociative ionisation": "e⁻ + WFCl → WF + Cl⁺ + 2 e⁻", "eV": {"ωB97M-V": 18.05, "PBE0-D3(BJ)": 17.55, "r²SCAN-D4": 17.51, "B2GP-PLYP-D3(BJ)": 17.89, "CCSD(T)": 17.72}, "agreement": "They agree on its sign, and span 0.54 eV (3% of ωB97M-V's).", "of_which_eV": {"zero-point": -0.04, "spin–orbit": 0.32}, "dissociation_energy_of_WFCl⁺_into_these_in_ωB97M-V_eV": 9.57}, {"dissociative attachment": "e⁻ + WFCl → WF⁻ + Cl", "eV": {"ωB97M-V": 3.7, "PBE0-D3(BJ)": 3.53, "r²SCAN-D4": 3.5, "B2GP-PLYP-D3(BJ)": 3.76, "CCSD(T)": 3.48}, "agreement": "They agree on its sign, and span 0.28 eV (8% of ωB97M-V's).", "of_which_eV": {"zero-point": -0.04, "spin–orbit": 0.27}, "dissociation_energy_of_WFCl⁻_into_these_in_ωB97M-V_eV": 5.25}, {"dissociative attachment": "e⁻ + WFCl → WF + Cl⁻", "eV": {"ωB97M-V": 1.48, "PBE0-D3(BJ)": 1.05, "r²SCAN-D4": 0.91, "B2GP-PLYP-D3(BJ)": 1.5, "CCSD(T)": 1.3}, "agreement": "They agree on its sign, and span 0.59 eV (40% of ωB97M-V's).", "of_which_eV": {"zero-point": -0.04, "spin–orbit": 0.34}, "dissociation_energy_of_WFCl⁻_into_these_in_ωB97M-V_eV": 3.02}, {"ion pair": "e⁻ + WFCl → WF⁺ + Cl⁻ + e⁻", "eV": {"ωB97M-V": 9.45, "PBE0-D3(BJ)": 9.14, "r²SCAN-D4": 9.0, "B2GP-PLYP-D3(BJ)": 9.43, "CCSD(T)": 9.3}, "agreement": "They agree on its sign, and span 0.45 eV (5% of ωB97M-V's).", "of_which_eV": {"zero-point": -0.03, "spin–orbit": 0.21}}]}], "notes": ["In ωB97M-V the lowest dissociative ionisation here is e⁻ + WFCl → WF⁺ + Cl + 2 e⁻, at 13.03 eV. It's the lowest in the other methods too.", "In ωB97M-V the lowest dissociative attachment here is e⁻ + WFCl → WF + Cl⁻, at 1.48 eV. It's the lowest in the other methods too."]}, "structures": [{"species": "WFCl", "spin": "triplet", "⟨S²⟩_in_ωB97M-V": 2.01, "spins_relaxed": ["singlet", "triplet", "quintet"], "electronic_energies_of_other_low_spins_over_this_one_eV": {"quintet": {"ωB97M-V": 0.15, "PBE0-D3(BJ)": -0.29, "r²SCAN-D4": -0.44, "B2GP-PLYP-D3(BJ)": 0.04}, "singlet": {"ωB97M-V": 0.35, "PBE0-D3(BJ)": 0.24, "r²SCAN-D4": -0.13, "B2GP-PLYP-D3(BJ)": 0.28, "note": "This is a mixture of spins (⟨S²⟩ is 1.00 in ωB97M-V), so the pure singlet's gap may differ much. It's probably about twice as large."}}, "starts_relaxed": {"by the learned potential": 30, "by DFT": 15}, "in_ωB97X-D3(BJ)": {"parts": [{"part": "W", "count": 1, "Hirshfeld_charge_e": 0.29, "Hirshfeld_spin": 2.02}, {"part": "F", "count": 1, "distances_Å": {"W–F": 1.84}, "Hirshfeld_charge_e": -0.18, "Hirshfeld_spin": -0.01}, {"part": "Cl", "count": 1, "distances_Å": {"W–Cl": 2.211}, "Hirshfeld_charge_e": -0.1, "Hirshfeld_spin": -0.01}], "angles_degrees": {"Cl–W–F": [179]}, "zero_point_energy_eV": 0.076, "harmonic_wavenumbers_cm⁻¹": "40 46 433 705", "atoms_Å": "W 0.000 0.000 0.000; F -1.107 -1.394 -0.465; Cl 1.348 1.659 0.565"}}, {"species": "WFCl⁺", "spin": "quartet", "⟨S²⟩_in_ωB97M-V": 3.76, "spins_relaxed": ["doublet", "quartet"], "starts_relaxed": {"by the learned potential": 36, "by DFT": 14}, "in_ωB97X-D3(BJ)": {"parts": [{"part": "W", "count": 1, "Hirshfeld_charge_e": 0.98, "Hirshfeld_spin": 2.96}, {"part": "F", "count": 1, "distances_Å": {"W–F": 1.801}, "Hirshfeld_charge_e": -0.09, "Hirshfeld_spin": 0.03}, {"part": "Cl", "count": 1, "distances_Å": {"W–Cl": 2.164}, "Hirshfeld_charge_e": 0.11, "Hirshfeld_spin": 0.01}], "angles_degrees": {"Cl–W–F": [148]}, "zero_point_energy_eV": 0.085, "harmonic_wavenumbers_cm⁻¹": "102 493 774", "atoms_Å": "W 0.000 0.000 0.000; F -1.257 -1.290 -0.035; Cl 1.033 1.539 1.116"}}, {"species": "WFCl⁻", "spin": "quartet", "⟨S²⟩_in_ωB97M-V": 3.78, "spins_relaxed": ["doublet", "quartet", "sextet"], "electronic_energies_of_other_low_spins_over_this_one_eV": {"sextet": {"ωB97M-V": 0.51, "PBE0-D3(BJ)": 0.07, "r²SCAN-D4": -0.02, "B2GP-PLYP-D3(BJ)": 0.39}, "doublet": {"ωB97M-V": 0.52, "PBE0-D3(BJ)": 0.44, "r²SCAN-D4": 0.15, "B2GP-PLYP-D3(BJ)": 0.45, "note": "This is a mixture of spins (⟨S²⟩ is 1.57 in ωB97M-V), so the pure doublet's gap may differ much."}}, "starts_relaxed": {"by the learned potential": 54, "by DFT": 21}, "in_ωB97X-D3(BJ)": {"parts": [{"part": "W", "count": 1, "Hirshfeld_charge_e": -0.28, "Hirshfeld_spin": 2.85}, {"part": "F", "count": 1, "distances_Å": {"W–F": 1.933}, "Hirshfeld_charge_e": -0.33, "Hirshfeld_spin": 0.06}, {"part": "Cl", "count": 1, "distances_Å": {"W–Cl": 2.35}, "Hirshfeld_charge_e": -0.39, "Hirshfeld_spin": 0.09}], "angles_degrees": {"Cl–W–F": [180]}, "zero_point_energy_eV": 0.066, "harmonic_wavenumbers_cm⁻¹": "44 120 324 574", "atoms_Å": "W 0.000 0.000 0.000; F -1.165 -1.463 -0.489; Cl 1.418 1.777 0.595"}}], "notes_on_the_results": {"doubts": ["The spin–orbit shift, which is only rough for a transition metal's ions, is 0.35 eV for e⁻ + WFCl → WCl + F⁻ (and over 0.3 eV for the vertical ionisation energy and 4 more thresholds).", "The methods disagree on the spin of WFCl: the quintet is lower in PBE0-D3(BJ) and r²SCAN-D4, by up to 0.44 eV. The relaxed WFCl is taken as the triplet in every method.", "The methods disagree on the spin of WFCl: the singlet is lower in r²SCAN-D4, by up to 0.13 eV. The relaxed WFCl is taken as the triplet in every method.", "The methods disagree on the spin of WFCl⁻: the sextet is lower in r²SCAN-D4, by up to 0.02 eV. The relaxed WFCl⁻ is taken as the quartet in every method.", "In PBE0-D3(BJ) and r²SCAN-D4 the adiabatic affinity is above the vertical detachment energy, by up to 0.26 eV in electronic energy, which a method's own lowest structures and states couldn't give. These are single points on ωB97X-D3(BJ)'s, so at least one of the two values is poor there."]}, "run_times": ["search over shapes, conformers and spins, with the learned potential OrbMol-v2 (3 atoms): 13 s on 4 vCPUs (AMD EPYC).", "ωB97X-D3(BJ) relaxations of a neutral species, with its vibrations, and its single points in four functionals and with spin–orbit coupling, and its ions at that structure, its Hartree–Fock orbitals and its dipole in small fields, in PySCF, 5 runs (1 to 3 atoms): 14 to 905 s each on 4 vCPUs (AMD EPYC).", "CCSD(T) in a quadruple-zeta basis, in PySCF, 12 runs (2 to 3 atoms): 55 to 419 s each on 8 vCPUs (AMD EPYC, Intel Xeon).", "search over the ions' shapes, conformers and spins, with the learned potential OrbMol-v2 (3 atoms): 24 s on 4 vCPUs (AMD EPYC).", "ωB97X-D3(BJ) relaxations of a cation, with its vibrations, and its single points in four functionals and with spin–orbit coupling, in PySCF, 5 runs (1 to 3 atoms): 10 to 353 s each on 4 vCPUs (AMD EPYC).", "ωB97X-D3(BJ) relaxations of an anion, with its vibrations, and its single points in four functionals and with spin–orbit coupling, in PySCF, 5 runs (1 to 3 atoms): 13 to 1,096 s each on 4 vCPUs (AMD EPYC).", "CCSD(T) in a quadruple-zeta basis, in PySCF, 6 runs (1 atoms): 6 to 10 s each on 4 vCPUs (AMD EPYC)."]}